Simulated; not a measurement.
{"formula": "Cs3Ce2BiTe6", "space_group": "C2/m", "property": "magnetic ground state among collinear orders", "method": {"name": "r²SCAN+rVV10", "program": "dft", "known_error": "On compounds of Ce, Yb and the actinides in our tests, it told rightly whether a magnet has a net moment or is an antiferromagnet in 29 of 41, and gave moments to 30 of 43 that have no magnetic order. Its competing phases and elements may have used any of our builds. Put on one zero, their energies agreed within 0.13 meV per atom in nine of ten, but about one magnetic run in fifty ended in another state."}, "notes": ["The moments are spins alone, and a site's is that within a sphere whose radius is about 0.4 of its atom's shortest bond.", "The values with spin–orbit coupling rest on a further run, with no atom moved and the spins started along c. All the others leave it out. A small change in Ce's spin doesn't show that the coupling matters little.", "r²SCAN leaves the 4f electron of trivalent Ce at the Fermi level, which can make an insulator a metal. A partly filled 4f shell has several states in r²SCAN, and a calculation can end in one that is up to 0.1 eV per atom above the lowest.", "With spin–orbit coupling a gap in r²SCAN+rVV10 is usually too narrow, so it needn't be nearer the real one than the gap without.", "The moment on Ce is the spin alone, without the orbital moment, which opposes the spin and is usually larger."], "caution": "Some of these results are doubtful; see the notes after them.", "values": {"magnetic_order": "antiferromagnetic", "kind_of_order_is_decided_in_this_method": false, "net_moment_μB_per_formula_unit": 0.0, "site_moments_μB": {"Ce": [1.05, -1.05]}, "with_spin_orbit": {"sizes_of_spin_moments_μB": {"Ce": 1.04}}, "without_it_on_the_same_k_points": {"sizes_of_spin_moments_μB": {"Ce": 1.05}}, "list_of_orders": [{"order": "the ground state's order (spins opposed in 2/3 of the Ce–Ce pairs at 4.66 Å and none at 9.24 Å)", "energy_meV_per_magnetic_atom": -193}, {"order": "spins opposed in 1/3 of the Ce–Ce pairs at 4.66 Å and none at 9.24 Å", "energy_meV_per_magnetic_atom": -193}, {"order": "spins opposed in none of the Ce–Ce pairs at 4.66 Å and all at 9.24 Å", "energy_meV_per_magnetic_atom": -164}, {"order": "spins opposed in 2/3 of the Ce–Ce pairs at 4.66 Å and all at 9.24 Å", "energy_meV_per_magnetic_atom": -137}, {"order": "spins opposed in all of the Ce–Ce pairs at 4.66 Å and none at 9.24 Å", "energy_meV_per_magnetic_atom": -56}, {"order": "parallel spins", "energy_meV_per_magnetic_atom": 0}]}, "structure": {"cell": {"a": 8.072, "b": 13.985, "c": 9.248, "beta": 106.93}, "sites": [["Cs", "2a", 0, 0, 0], ["Cs", "4g", 0, 0.332, 0], ["Ce", "4h", 0, 0.1665, 0.5], ["Bi", "2d", 0, 0.5, 0.5], ["Te", "4i", 0.2362, 0, 0.6966], ["Te", "8j", 0.23, 0.3353, 0.6958]], "relaxed_in": "r²SCAN+rVV10", "starting_structure": "a calculated one from the Alexandria database"}, "ground_state": {"method": "r²SCAN+rVV10", "program": "dft", "energy_above_hull_meV_per_atom": 6}, "notes_on_the_results": {"notes": ["By their coarse meshes of k-points, the list's energies can be several meV off.", "The magnetic order is undecided, since the lowest states are too close to rank with confidence. One of them has a net moment of 2.0 μB per formula unit, and the values are for another. Spins are opposed in 2/3 of the Ce–Ce pairs at 4.66 Å. The spins form (110) layers 2.2 to 4.5 Å apart, two up and two down.", "This is the lowest state found from 13 collinear starts. The list's distances and energies, per Ce, are from rougher runs with fewer k-points, on the structure relaxed from parallel spins. With the two compared states relaxed and with the full k-points, this state lies 0.4 meV per Ce below parallel spins. The list leaves out further states, from −0.6 up.", "The list's differences are far larger than the final runs', so its states probably have other fillings of the orbitals, and those differences aren't couplings of the spins.", "The ground state's band edges weren't searched for again with spin–orbit coupling, so its gap with that may be too wide.", "Beside the open 4f shell of trivalent Ce, the gap in r²SCAN+rVV10 usually opens at the 4f levels, and one of this size was typically a third of HSE06's in our tests."]}}